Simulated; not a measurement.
{"formula": "Sn5O6", "space_group": "P2_1/c", "property": "effective masses", "method": {"name": "r²SCAN+rVV10 without spin–orbit coupling or phonons, as the bare bands' conductivity masses, averaged over each edge's carriers at 300 K", "program": "The DFT code and BoltzTraP2 26.3.1", "known_error": "In our tests against HSE06 with spin–orbit coupling, r²SCAN's mean masses were 8% off for the electrons of 12 semiconductors and 13% off for the holes of nine, which were mostly too light."}, "notes": ["The layers lie in the bc plane.", "A carrier's mass is the harmonic mean over directions.", "The distance to the next band is the least at one k-point, among the states within 0.1 eV of the edge.", "Coordinates of k are in the reciprocal axes of the conventional cell.", "The remaining notes are on the crystal's structure and ground state.", "The gap in r²SCAN+rVV10 is typically 20 to 30% too narrow, by our tests."], "values": {"electron_mass_mₑ": 0.61, "electron_masses_by_direction_mₑ": {"at 6° from c": 0.3, "along b": 1.1, "at 6° from the normal to the bc plane": 1.5}, "electron_mass_within_layers_mₑ": 0.48, "electron_density_of_states_mass_mₑ": 1.2, "effective_density_of_conduction_states_at_300_K_per_cm3": 3.2e+19, "conduction_bottom_at": "near k = (0.5, 0.11, 0)", "distance_to_the_next_conduction_band_eV": 0.06, "hole_mass_mₑ": 0.81, "hole_masses_by_direction_mₑ": {"at 7° from the normal to the bc plane": 0.54, "along b": 0.67, "at 7° from c": 2.7}, "hole_mass_within_layers_mₑ": 1.1, "hole_density_of_states_mass_mₑ": 1.7, "effective_density_of_valence_states_at_300_K_per_cm3": 5.8e+19, "valence_top_at": "near k = (0, 0.19, 0)", "distance_to_the_next_valence_band_eV": 0.04}, "structure": {"cell": {"a": 13.536, "b": 4.845, "c": 5.771, "beta": 91.93}, "sites": [["Sn", "2a", 0, 0, 0], ["Sn", "4e", 0.1954, 0.0015, 0.345], ["Sn", "4e", 0.4009, -0.0014, 0.8217], ["O", "4e", 0.0578, 0.1981, 0.2908], ["O", "4e", 0.1386, 0.6808, 0.5363], ["O", "4e", 0.4573, 0.1853, 0.1266]], "relaxed_in": "r²SCAN+rVV10", "starting_structure": "a calculated one from the Materials Project"}, "ground_state": {"method": "r²SCAN+rVV10", "program": "dft", "energy_above_hull_meV_per_atom": 38, "magnetic_order": "none"}, "run_times": {"this_property": ["r²SCAN+rVV10 single point with band energies, 3 runs (22 atoms, 24 k-points): from 8 s (bands at 46 k-points) to 28 s (bands at 320 k-points) on 16 vCPUs (AMD EPYC), summing to 53 s.", "r²SCAN+rVV10 single point with band energies, 3 runs (22 atoms, 24 k-points): from 3 s (bands at 256 k-points) to 4 s (bands at 320 k-points) on one H100 GPU, summing to 11 s.", "r²SCAN+rVV10 single point with band energies (22 atoms, 24 k-points, bands at 2 k-points): 11 s on 4 vCPUs (Intel Xeon 6975P-C).", "BoltzTraP2, band interpolation and Boltzmann transport (22 atoms, 6 bands, 801 irreducible k-points): 22 s on 4 vCPUs (AMD EPYC).", "Together these used 16 vCPU-minutes and 11 s of an H100."]}}